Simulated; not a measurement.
{"formula": "Be2(BO3)(OH)", "space_group": "Pbca", "property": "effective masses", "method": {"name": "r²SCAN without spin–orbit coupling or phonons, as the bare bands' conductivity masses, averaged over each edge's carriers at 300 K", "program": "The DFT code and BoltzTraP2 26.3.1", "known_error": "We have no test on bands as narrow as its holes', whose masses depend strongly on the functional, and whose real carriers often hop as small polarons, while in our tests the electrons' masses of 12 semiconductors were 8% off HSE06's."}, "notes": ["A carrier's mass is the harmonic mean over directions.", "The distance to the next band is the least at one k-point, among the states within 0.1 eV of the edge.", "The remaining notes are on the crystal's structure and ground state.", "The gap in r²SCAN is typically 20 to 30% too narrow, by our tests."], "structure": {"cell": {"a": 4.426, "b": 9.762, "c": 12.139}, "sites": [["Be", "8c", 0.2227, 0.2365, 0.068], ["Be", "8c", 0.24, 0.0015, 0.1889], ["H", "8c", 0.0396, 0.186, 0.7237], ["B", "8c", 0.2267, 0.1057, 0.3933], ["O", "8c", 0.0825, 0.6, 0.1026], ["O", "8c", 0.1173, 0.687, 0.4658], ["O", "8c", 0.1187, 0.5368, 0.3125], ["O", "8c", 0.2051, 0.1618, 0.6746]], "relaxed_in": "r²SCAN", "starting_structure": "a calculated one from the Materials Project"}, "values": {"electron_mass_mₑ": 0.56, "electron_masses_by_direction_mₑ": {"along b": 0.54, "along c": 0.55, "along a": 0.58}, "electron_density_of_states_mass_mₑ": 0.56, "effective_density_of_conduction_states_at_300_K_per_cm3": 1e+19, "conduction_bottom_at": "Γ", "distance_to_the_next_conduction_band_eV": 0.85, "hole_mass_mₑ": 3.3, "hole_masses_by_direction_mₑ": {"along a": 2.2, "along b": 3.1, "along c": 7.5}, "hole_density_of_states_mass_mₑ": 3.4, "effective_density_of_valence_states_at_300_K_per_cm3": 1.6e+20, "valence_top_at": "Γ", "distance_to_the_next_valence_band_eV": 0.0}, "ground_state": {"method": "r²SCAN", "program": "dft", "energy_above_hull_meV_per_atom": 0, "magnetic_order": "none"}, "run_times": {"this_property": ["r²SCAN single point with band energies, 6 runs (64 atoms, 20 k-points): from 13 s (bands at 13 k-points) to 1.7 min (bands at 320 k-points) on 16 vCPUs (AMD EPYC), summing to 4.2 min.", "BoltzTraP2, band interpolation and Boltzmann transport (64 atoms, 12 bands, 265 irreducible k-points): 10 s on 4 vCPUs (AMD EPYC).", "Together these used 68 vCPU-minutes."]}}